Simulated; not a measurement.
{"step": "ZnCl* + H* → Zn* + HCl*", "face": "Rh(111)", "about": "Part of a network of reactions for the thermal atomic layer deposition of Rh on itself. The slab was cut from the crystal at rev-vdW-DF2's lattice (a = 3.811 Å), and is 6.6 Å thick, with its lowest 50% of atoms held. In rev-vdW-DF2's tests of this slab with Cl, CO and an adatom, a finer k-mesh than the energies' moved an energy of adsorption by up to 0.01 eV (0.6%), a wider cell (where the site was the same) by 0.04 eV (2.1%), and more held layers by 0.06 eV (3.0%), where the percentages are of those energies' mean size. The clean slab has no moment in rev-vdW-DF2, but r²SCAN+rVV10 has a magnetic state that is 3 meV an atom lower, which isn't used.", "method": "Plane-wave PAW DFT in our DFT code. rev-vdW-DF2 made the structures and vibrations, from starts that learned potentials proposed, and r²SCAN+rVV10, optB88-vdW and RPBE are single points on those structures. optB88-vdW is close kin to rev-vdW-DF2, so their agreement shows little, and RPBE has no dispersion, so it binds large fragments too weakly. A star marks what is adsorbed. Each fragment is alone in its cell on a clean face, where a film that grows is crowded and rough. Energies are electronic, with no zero-point energy unless they say so. The slab is Rh64, with its lowest 32 atoms held, in a cell of 1.01 nm² by 25 Å, with a dipole correction. Its k-mesh is 2×2 shifted for structures and 3×3 shifted for energies, which are extrapolated from a Gaussian smearing of 0.2 eV. Each energy had a search for lower electronic states. rev-vdW-DF2's also tested for a magnet, and the other methods have spin only where it found one. Wavenumbers are with the slab held still, so by the reduced mass the stretch of a bond to one of its atoms is too low, by up to about half where that atom is much the lighter. Reactants and products are each at their lowest found, and apart, from runs that aren't among those timed here. Atoms count as bonded within 1.22 times the sum of their covalent radii plus 0.1 Å, and hollows of different stacking aren't told apart.", "search": "The learned potential PET-MAD began 36 scans and 80 guesses with the bonds half made, and refined the lowest, which it also tried at 24 other places. Another learned potential climbed from 32 copies of the lowest tops. DFT tried 2 of the lowest paths, and a lower one may exist. Moves between sites and conformers are taken to be faster than the step. One calculator jumped between all these structures, which is the likely cause of any warning on its trajectory's energy.", "known_errors": ["Against 15 barriers of small molecules on Ru, Rh, Ir and NiAl, derived from measurements (three are those of functionals that match molecular beams, one of them RPBE), the mean absolute error was 0.41 eV (46% of the mean size) in rev-vdW-DF2, 0.50 (55%) in r²SCAN+rVV10, 0.35 (39%) in optB88-vdW and 0.16 (18%) in RPBE. On average rev-vdW-DF2 put the 7 from the gas 0.56 eV (77%) too low, the 5 splittings on the surface 0.29 eV (31%) too low and the 3 recombinations 0.28 eV (22%) too high. In rev-vdW-DF2, 29 differences between them of over 0.2 eV (0.87 on average) were 58% off, and 86% had the right sign. So rev-vdW-DF2 missed our pass mark (0.2 eV and 25%, with differences under 50% off and 85% right in sign). RPBE met it. Trends between faces are barely tested. No measured case had a halogen, a precursor or a large ligand, or was on Mo or a silicide.", "In all 26 whole reactions that were checked against tabulated enthalpies (of metal halides, carbonyls and RuO₄), all four methods put the way from the gaseous precursor to the film too far uphill, by a mean 1.6 to 1.9 eV a molecule (47% to 57% of the mean size). Their spread doesn't show this error, and how it's shared among the steps is unknown.", "A random 162 steps were searched again on PET-MAD alone, about three times as hard and from another seed. In rev-vdW-DF2 its top was over 0.1 eV lower (about 14% of a typical barrier) in 24, and that much higher in 11. Only 10 of the lower ones were converged saddles that lead to the products, and those were at most 0.5 eV lower.", "As a test of the program alone, VASP made r²SCAN+rVV10 single points on the same structures for 1099 steps of smaller fragments without spin. Its barriers differed from our DFT code's by a mean 0.004 eV (0.6% of their mean size), and by at most 0.03."], "outcome": "On the lowest proposed path DFT found no saddle, and its products relaxed straight back to the reactants. The path may rise further, so the barrier is a lower bound for it. The top is no stationary point: DFT relaxed it with its reacting coordinates held where PET-MAD's path was highest, and with springs on any other bond within the adsorbate that was about to part.", "top_above_the_reactants_eV": {"rev-vdW-DF2": 1.31, "r²SCAN+rVV10": 1.54, "optB88-vdW": 1.31, "RPBE": 1.58, "range": "0.27 eV, 19% of their mean size (0.23 eV without RPBE)"}, "reaction_energy_eV": {"rev-vdW-DF2": 1.28, "r²SCAN+rVV10": 1.5, "optB88-vdW": 1.27, "RPBE": 1.57, "range": "0.30 eV, 21% of their mean size (0.23 eV without RPBE)", "signs": "agree"}, "rates": {"about": "By transition-state theory, at kT/h over the highest in free energy of the top and the two sides, with no tunnelling, diffusion or count of equivalent paths. Where two fragments meet, a constant is per site, and is to be multiplied by both coverages. The adsorbate's atoms vibrate harmonically on a rigid slab, with imaginary modes and those under 50 cm⁻¹ raised to that, which understates the entropy of what is loosely bound.", "°C": [200, 300, 400], "forward": {"rev-vdW-DF2_zero_point_change_to_the_top_eV": -0.07, "rev-vdW-DF2_prefactor_over_the_top_at_300_°C_per_s": "2.1e+13", "log10_rate_constant_per_s": {"rev-vdW-DF2": [0.0, 2.4, 4.1], "r²SCAN+rVV10": [-2.4, 0.4, 2.4], "optB88-vdW": [0.0, 2.4, 4.1], "RPBE": [-2.9, 0.1, 2.1], "range": [2.9, 2.3, 2.0], "range_without_RPBE": [2.4, 2.0, 1.7]}}, "backward": {"rev-vdW-DF2_zero_point_change_to_the_top_eV": -0.08, "rev-vdW-DF2_prefactor_over_the_top_at_300_°C_per_s": "2.0e+12", "log10_rate_constant_per_s": {"rev-vdW-DF2": [12.8, 12.7, 12.6], "r²SCAN+rVV10": [12.7, 12.7, 12.6], "optB88-vdW": [12.7, 12.6, 12.6], "RPBE": [13.0, 13.0, 12.9], "range": [0.3, 0.4, 0.3], "range_without_RPBE": [0.1, 0.1, 0.0]}}}, "in_rev-vdW-DF2": {"apart": {"ZnCl*": "Zn to 3 Rh", "H*": "H to 3 Rh", "Zn*": "Zn to 3 Rh", "HCl*": "Cl to 1 Rh"}, "along_the_path": {"before": {"eV_against_the_top_on_the_structures_mesh": -1.3, "parting_Zn1–Cl2_Å": 2.11, "forming_Cl2–H3_Å": 5.66, "bonded": "Zn to 3 Rh; H to 3 Rh"}, "top": {"eV_against_the_top_on_the_structures_mesh": 0.0, "parting_Zn1–Cl2_Å": 3.6, "forming_Cl2–H3_Å": 1.42, "bonded": "Zn to 3 Rh; Cl to 1 Rh"}}, "at_the_top": {"bonds_to_the_slab_Å": {"Zn1–Rh(s)": [2.53, 2.54, 2.54], "Cl2–Rh(s)": [2.79]}, "own_bonds_Å": {"Cl2–H3": 1.42}, "bader_charge_e": 0.21, "bader_charges_e": {"Zn1": 0.35, "Cl2": -0.36, "H3": 0.22}, "work_function_eV": {"clean": 5.43, "with_it": 5.13}, "d_band_centre_of_the_bonded_atoms_when_clean_eV": -1.77, "largest_move_of_a_slab_atom_Å": 0.06, "wavenumbers_cm-1": "106i 29i 49 79 80 108 172 329 1362", "structure_Å": "Zn1 0.00 0.00 1.98; Cl2 -3.18 1.46 2.79; H3 -3.97 0.99 1.70; Rh(s) -1.39 -0.81 0.01; Rh(s) 1.39 -0.80 0.02; Rh(s) 0.01 1.61 0.02; Rh(s) -2.70 1.57 0.05"}}, "run_times": ["a search for a fragment's poses with the learned potential PET-MAD (66 atoms): 81 s on 16 vCPUs (AMD EPYC).", "a search for a step's saddles with the learned potential PET-MAD (67 atoms): 1,609 s on 16 vCPUs (Intel Xeon).", "rev-vdW-DF2 search for a saddle and its ends in our DFT code, with the learned potential PET-MAD choosing the steps (67 atoms): 2,170 s on 16 vCPUs (Intel Xeon).", "rev-vdW-DF2 relaxation of a slab in our DFT code (64 atoms): 27 s on 16 vCPUs (AMD EPYC).", "rev-vdW-DF2 single point on a slab in our DFT code, with a search for lower electronic states, 3 runs (64 to 67 atoms): 18 to 301 s each on 16 vCPUs (AMD EPYC).", "r²SCAN+rVV10 single point on a slab in our DFT code, with a search for lower electronic states, 2 runs (64 to 67 atoms): 101 to 196 s each on 16 vCPUs (AMD EPYC).", "optB88-vdW single point on a slab in our DFT code, with a search for lower electronic states, 2 runs (64 to 67 atoms): 40 to 100 s each on 16 vCPUs (AMD EPYC, Intel Xeon).", "RPBE single point on a slab in our DFT code, with a search for lower electronic states, 2 runs (64 to 67 atoms): 29 to 104 s each on 16 vCPUs (AMD EPYC, Intel Xeon).", "searches for saddles and their ends with a learned potential, and not DFT (67 atoms): 20 s on one shared H100.", "rev-vdW-DF2 force constants of an adsorbate by finite differences in our DFT code (67 atoms): 278 s on 16 vCPUs (Intel Xeon)."]}